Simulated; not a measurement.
{"material": "amorphous Ba₀.₈Ta₀.₂O₁.₃ on GaN", "family": "amorphous insulators on GaN and silicon carbide", "design": {"channel": "GaN", "host": "Ba", "guest": "Ta", "share": 0.2, "nitrogen": 0}, "what": "one periodic stack of amorphous Ba₀.₈Ta₀.₂O₁.₃ and GaN(0001), with two interfaces", "formula": "Ba32Ga120Ta8H18N120O61", "method": "Quenched from the melt with the learned potential PET-MAD, and partly relaxed in r²SCAN with the channel's inner planes held. The barriers use this stack's line-up, HSE06 edges for the channel, and dielectric-dependent PBE0 edges for the vibrating glass. The channel is two mirrored halves, whose backs are capped with hydrogen and face each other across a gap.", "check_against_measurements": {"summary": "Barriers for holes were compared with 18 photoemission values from three groups, mostly of simple oxides on GaN. A change of insulator within one group's values was 0.63 eV off, against 1.03 eV for predicting no change, but among the metal oxides alone it was hardly better than predicting no change. Barriers for electrons failed the same check (1.6 eV off, no better than no change), and oxynitrides, the interface's own dipole and the other properties are unchecked.", "properties": {"barrier for holes": {"bar": "missed, with an error in a change of 0.63 eV, where 0.5 was allowed and predicting no change gives 1.03", "least_change_taken_as_resolved": "0.65 eV"}}, "failed": {"barrier for electrons": "an error in a change of 1.63 eV, against a bar of 0.50 and 1.60 for predicting no change"}}, "known_limit": "Against 12 measured cases on GaN and SiC, ten of this method's conduction edges were within about 0.8 eV, as often high as low. MgO's was about 3 eV too low, and that of an oxide of Al and Ti 1.5 eV too high. So a change in the barrier for electrons between insulators was no better than predicting none.", "caveats": ["By our own rule, a cell is partly crystallised if its cations' strongest Bragg peak is over half a perfect crystal's. Glassy ones have 0.15 to 0.4 of it, and some lie between.", "The hybrid's gaps of these glasses can miss those of real films by about 2 eV either way. Silica's is 9.9 eV against a measured 8.9 (Afanas'ev and Stesmans, 2000), and MgO's barriers on GaN are 2.3 eV for holes and 0.1 for electrons, against a measured 1.2 and 2.8 (Supardan and colleagues, 2019)."], "quench_ps": 13.8, "partly_crystallised": false, "strongest_bragg_peak_of_the_cations": 0.301, "barriers_ev": {"electrons": 1.3, "holes": 0.295}, "r2scan_gap_at_one_k_point_ev": 1.856, "largest_force_left_ev_angstrom": 0.721, "structure_from_learned_potential": {"lattice_angstrom": [[9.567, 5.524, 0.0], [-9.567, 5.524, 0.0], [0.0, 0.0, 50.541]], "sites_fractional": [["Ga", 0.9972, 0.5044, 0.5571], ["Ga", 0.1711, 0.836, 0.5542], ["Ga", 0.9844, 0.9865, 0.5519], ["Ga", 0.1433, 0.3129, 0.5588], ["Ga", 0.3277, 0.6557, 0.5561], ["Ga", 0.3343, 0.17, 0.5585], ["Ga", 0.5039, 0.5042, 0.5567], ["Ga", 0.6831, 0.8396, 0.5538], ["Ga", 0.5205, 0.0021, 0.554], ["Ga", 0.6657, 0.3354, 0.5555], ["Ga", 0.8344, 0.6873, 0.5515], ["Ga", 0.8117, 0.1559, 0.5538], ["N", 0.1675, 0.6662, 0.5428], ["N", 0.3441, 0.0027, 0.5452], ["N", 0.1596, 0.1567, 0.5439], ["N", 0.3224, 0.4856, 0.5452], ["N", 0.4998, 0.8227, 0.5439], ["N", 0.4981, 0.3352, 0.5435], ["N", 0.6616, 0.6668, 0.5402], ["N", 0.8337, 0.0074, 0.5395], ["N", 0.6629, 0.1751, 0.5394], ["N", 0.8333, 0.5119, 0.5442], ["N", 0.0097, 0.8362, 0.54], ["N", 0.9864, 0.3302, 0.5446], ["Ga", 0.1667, 0.6662, 0.504], ["Ga", 0.3355, 0.0018, 0.5048], ["Ga", 0.1669, 0.1665, 0.5046], ["Ga", 0.3318, 0.4973, 0.5052], ["Ga", 0.4994, 0.8311, 0.5041], ["Ga", 0.4998, 0.3335, 0.5047], ["Ga", 0.6648, 0.6658, 0.5024], ["Ga", 0.8332, 0.0012, 0.5019], ["Ga", 0.6665, 0.1681, 0.5022], ["Ga", 0.8334, 0.5007, 0.5044], ["Ga", 0.0018, 0.8337, 0.502], ["Ga", 0.9987, 0.3331, 0.5048], ["N", 0.0, 0.5, 0.4911], ["N", 0.1667, 0.8333, 0.4911], ["N", 0.0, 0.0, 0.4911], ["N", 0.1667, 0.3333, 0.4911], ["N", 0.3333, 0.6667, 0.4911], ["N", 0.3333, 0.1667, 0.4911], ["N", 0.5, 0.5, 0.4911], ["N", 0.6667, 0.8333, 0.4911], ["N", 0.5, 0.0, 0.4911], ["N", 0.6667, 0.3333, 0.4911], ["N", 0.8333, 0.6667, 0.4911], ["N", 0.8333, 0.1667, 0.4911], ["Ga", 0.0, 0.5, 0.4524], ["Ga", 0.1667, 0.8333, 0.4524], ["Ga", 0.0, 0.0, 0.4524], ["Ga", 0.1667, 0.3333, 0.4524], ["Ga", 0.3333, 0.6667, 0.4524], ["Ga", 0.3333, 0.1667, 0.4524], ["Ga", 0.5, 0.5, 0.4524], ["Ga", 0.6667, 0.8333, 0.4524], ["Ga", 0.5, 0.0, 0.4524], ["Ga", 0.6667, 0.3333, 0.4524], ["Ga", 0.8333, 0.6667, 0.4524], ["Ga", 0.8333, 0.1667, 0.4524], ["N", 0.1667, 0.6667, 0.4397], ["N", 0.3333, 1.0, 0.4397], ["N", 0.1667, 0.1667, 0.4397], ["N", 0.3333, 0.5, 0.4397], ["N", 0.5, 0.8333, 0.4397], ["N", 0.5, 0.3333, 0.4397], ["N", 0.6667, 0.6667, 0.4397], ["N", 0.8333, 1.0, 0.4397], ["N", 0.6667, 0.1667, 0.4397], ["N", 0.8333, 0.5, 0.4397], ["N", 0.0, 0.8333, 0.4397], ["N", 1.0, 0.3333, 0.4397], ["Ga", 0.1667, 0.6667, 0.401], ["Ga", 0.3333, 1.0, 0.401], ["Ga", 0.1667, 0.1667, 0.401], ["Ga", 0.3333, 0.5, 0.401], ["Ga", 0.5, 0.8333, 0.401], ["Ga", 0.5, 0.3333, 0.401], ["Ga", 0.6667, 0.6667, 0.401], ["Ga", 0.8333, 1.0, 0.401], ["Ga", 0.6667, 0.1667, 0.401], ["Ga", 0.8333, 0.5, 0.401], ["Ga", 0.0, 0.8333, 0.401], ["Ga", 1.0, 0.3333, 0.401], ["N", 0.0, 0.5, 0.3883], ["N", 0.1667, 0.8333, 0.3883], ["N", 0.0, 0.0, 0.3883], ["N", 0.1667, 0.3333, 0.3883], ["N", 0.3333, 0.6667, 0.3883], ["N", 0.3333, 0.1667, 0.3883], ["N", 0.5, 0.5, 0.3883], ["N", 0.6667, 0.8333, 0.3883], ["N", 0.5, 0.0, 0.3883], ["N", 0.6667, 0.3333, 0.3883], ["N", 0.8333, 0.6667, 0.3883], ["N", 0.8333, 0.1667, 0.3883], ["Ga", 0.0, 0.5, 0.3496], ["Ga", 0.1667, 0.8333, 0.3496], ["Ga", 0.0, 0.0, 0.3496], ["Ga", 0.1667, 0.3333, 0.3496], ["Ga", 0.3333, 0.6667, 0.3496], ["Ga", 0.3333, 0.1667, 0.3496], ["Ga", 0.5, 0.5, 0.3496], ["Ga", 0.6667, 0.8333, 0.3496], ["Ga", 0.5, 0.0, 0.3496], ["Ga", 0.6667, 0.3333, 0.3496], ["Ga", 0.8333, 0.6667, 0.3496], ["Ga", 0.8333, 0.1667, 0.3496], ["N", 0.1667, 0.6667, 0.3369], ["N", 0.3333, 1.0, 0.3369], ["N", 0.1667, 0.1667, 0.3369], ["N", 0.3333, 0.5, 0.3369], ["N", 0.5, 0.8333, 0.3369], ["N", 0.5, 0.3333, 0.3369], ["N", 0.6667, 0.6667, 0.3369], ["N", 0.8333, 1.0, 0.3369], ["N", 0.6667, 0.1667, 0.3369], ["N", 0.8333, 0.5, 0.3369], ["N", 0.0, 0.8333, 0.3369], ["N", 1.0, 0.3333, 0.3369], ["H", 0.3333, 1.0, 0.3167], ["H", 0.1667, 0.1667, 0.3167], ["H", 0.3333, 0.5, 0.3167], ["H", 0.5, 0.8333, 0.3167], ["H", 0.6667, 0.6667, 0.3167], ["H", 0.6667, 0.1667, 0.3167], ["H", 0.8333, 0.5, 0.3167], ["H", 0.0, 0.8333, 0.3167], ["H", 1.0, 0.3333, 0.3167], ["Ga", 0.0022, 0.4963, 0.9995], ["Ga", 0.1666, 0.8307, 0.0004], ["Ga", 0.0045, 0.9941, 0.9981], ["Ga", 0.1703, 0.3307, 0.0003], ["Ga", 0.3299, 0.6623, 0.0019], ["Ga", 0.3509, 0.1634, 0.005], ["Ga", 0.4988, 0.4933, 0.9985], ["Ga", 0.6663, 0.8367, 0.9955], ["Ga", 0.5023, 0.0148, 0.0026], ["Ga", 0.6488, 0.3114, 0.0028], ["Ga", 0.8306, 0.6613, 0.9984], ["Ga", 0.8335, 0.1677, 0.9986], ["N", 0.1625, 0.6642, 0.0134], ["N", 0.3277, 0.9895, 0.0156], ["N", 0.1749, 0.1631, 0.011], ["N", 0.3359, 0.497, 0.0131], ["N", 0.4996, 0.8385, 0.0107], ["N", 0.502, 0.337, 0.0159], ["N", 0.6656, 0.6671, 0.0102], ["N", 0.8378, 0.9994, 0.0104], ["N", 0.6728, 0.1636, 0.0158], ["N", 0.8255, 0.4886, 0.0098], ["N", 0.9966, 0.8256, 0.0124], ["N", 0.0034, 0.3307, 0.0125], ["Ga", 0.166, 0.6666, 0.0517], ["Ga", 0.3322, 0.9975, 0.0533], ["Ga", 0.1665, 0.1659, 0.051], ["Ga", 0.334, 0.499, 0.0514], ["Ga", 0.5011, 0.8343, 0.0506], ["Ga", 0.5008, 0.3353, 0.0533], ["Ga", 0.6665, 0.6673, 0.0499], ["Ga", 0.8335, 0.9996, 0.0498], ["Ga", 0.6682, 0.1664, 0.0531], ["Ga", 0.8328, 0.4991, 0.0505], ["Ga", 0.9995, 0.8325, 0.051], ["Ga", 1.0, 0.3327, 0.0511], ["N", 0.0, 0.5, 0.0641], ["N", 0.1667, 0.8333, 0.0641], ["N", 0.0, 0.0, 0.0641], ["N", 0.1667, 0.3333, 0.0641], ["N", 0.3333, 0.6667, 0.0641], ["N", 0.3333, 0.1667, 0.0641], ["N", 0.5, 0.5, 0.0641], ["N", 0.6667, 0.8333, 0.0641], ["N", 0.5, 0.0, 0.0641], ["N", 0.6667, 0.3333, 0.0641], ["N", 0.8333, 0.6667, 0.0641], ["N", 0.8333, 0.1667, 0.0641], ["Ga", 0.0, 0.5, 0.1028], ["Ga", 0.1667, 0.8333, 0.1028], ["Ga", 0.0, 0.0, 0.1028], ["Ga", 0.1667, 0.3333, 0.1028], ["Ga", 0.3333, 0.6667, 0.1028], ["Ga", 0.3333, 0.1667, 0.1028], ["Ga", 0.5, 0.5, 0.1028], ["Ga", 0.6667, 0.8333, 0.1028], ["Ga", 0.5, 0.0, 0.1028], ["Ga", 0.6667, 0.3333, 0.1028], ["Ga", 0.8333, 0.6667, 0.1028], ["Ga", 0.8333, 0.1667, 0.1028], ["N", 0.1667, 0.6667, 0.1154], ["N", 0.3333, 1.0, 0.1154], ["N", 0.1667, 0.1667, 0.1154], ["N", 0.3333, 0.5, 0.1154], ["N", 0.5, 0.8333, 0.1154], ["N", 0.5, 0.3333, 0.1154], ["N", 0.6667, 0.6667, 0.1154], ["N", 0.8333, 1.0, 0.1154], ["N", 0.6667, 0.1667, 0.1154], ["N", 0.8333, 0.5, 0.1154], ["N", 0.0, 0.8333, 0.1154], ["N", 1.0, 0.3333, 0.1154], ["Ga", 0.1667, 0.6667, 0.1542], ["Ga", 0.3333, 1.0, 0.1542], ["Ga", 0.1667, 0.1667, 0.1542], ["Ga", 0.3333, 0.5, 0.1542], ["Ga", 0.5, 0.8333, 0.1542], ["Ga", 0.5, 0.3333, 0.1542], ["Ga", 0.6667, 0.6667, 0.1542], ["Ga", 0.8333, 1.0, 0.1542], ["Ga", 0.6667, 0.1667, 0.1542], ["Ga", 0.8333, 0.5, 0.1542], ["Ga", 0.0, 0.8333, 0.1542], ["Ga", 1.0, 0.3333, 0.1542], ["N", 0.0, 0.5, 0.1668], ["N", 0.1667, 0.8333, 0.1668], ["N", 0.0, 0.0, 0.1668], ["N", 0.1667, 0.3333, 0.1668], ["N", 0.3333, 0.6667, 0.1668], ["N", 0.3333, 0.1667, 0.1668], ["N", 0.5, 0.5, 0.1668], ["N", 0.6667, 0.8333, 0.1668], ["N", 0.5, 0.0, 0.1668], ["N", 0.6667, 0.3333, 0.1668], ["N", 0.8333, 0.6667, 0.1668], ["N", 0.8333, 0.1667, 0.1668], ["Ga", 0.0, 0.5, 0.2055], ["Ga", 0.1667, 0.8333, 0.2055], ["Ga", 0.0, 0.0, 0.2055], ["Ga", 0.1667, 0.3333, 0.2055], ["Ga", 0.3333, 0.6667, 0.2055], ["Ga", 0.3333, 0.1667, 0.2055], ["Ga", 0.5, 0.5, 0.2055], ["Ga", 0.6667, 0.8333, 0.2055], ["Ga", 0.5, 0.0, 0.2055], ["Ga", 0.6667, 0.3333, 0.2055], ["Ga", 0.8333, 0.6667, 0.2055], ["Ga", 0.8333, 0.1667, 0.2055], ["N", 0.1667, 0.6667, 0.2182], ["N", 0.3333, 1.0, 0.2182], ["N", 0.1667, 0.1667, 0.2182], ["N", 0.3333, 0.5, 0.2182], ["N", 0.5, 0.8333, 0.2182], ["N", 0.5, 0.3333, 0.2182], ["N", 0.6667, 0.6667, 0.2182], ["N", 0.8333, 1.0, 0.2182], ["N", 0.6667, 0.1667, 0.2182], ["N", 0.8333, 0.5, 0.2182], ["N", 0.0, 0.8333, 0.2182], ["N", 1.0, 0.3333, 0.2182], ["H", 0.3333, 1.0, 0.2384], ["H", 0.1667, 0.1667, 0.2384], ["H", 0.3333, 0.5, 0.2384], ["H", 0.5, 0.8333, 0.2384], ["H", 0.6667, 0.6667, 0.2384], ["H", 0.6667, 0.1667, 0.2384], ["H", 0.8333, 0.5, 0.2384], ["H", 0.0, 0.8333, 0.2384], ["H", 1.0, 0.3333, 0.2384], ["Ta", 0.6998, 0.3614, 0.7398], ["O", 0.0745, 0.1457, 0.709], ["O", 0.1637, 0.325, 0.9623], ["Ba", 0.2547, 0.3928, 0.8793], ["Ba", 0.2773, 0.8452, 0.677], ["Ba", 0.766, 0.5487, 0.6121], ["Ta", 0.1087, 0.026, 0.6862], ["O", 0.8426, 0.8434, 0.5781], ["O", 0.4976, 0.1604, 0.9778], ["O", 0.581, 0.0439, 0.8454], ["O", 0.7738, 0.051, 0.7898], ["O", 0.9471, 0.3319, 0.6709], ["O", 0.3104, 0.2174, 0.897], ["O", 0.2748, 0.0618, 0.7111], ["O", 0.9585, 0.3088, 0.8428], ["O", 0.0219, 0.5021, 0.9629], ["Ba", 0.5093, 0.1389, 0.6216], ["Ba", 0.924, 0.1796, 0.7509], ["Ta", 0.67, 0.8603, 0.7772], ["O", 0.0307, 0.3729, 0.9165], ["O", 0.6686, 0.926, 0.8928], ["Ba", 0.1944, 0.4326, 0.6916], ["O", 0.6556, 0.469, 0.7175], ["Ba", 0.2219, 0.5899, 0.7601], ["O", 0.7232, 0.2309, 0.8932], ["Ba", 0.5589, 0.3489, 0.8711], ["Ba", 0.0835, 0.0228, 0.6157], ["O", 0.6727, 0.0465, 0.6428], ["Ba", 0.8874, 0.2813, 0.6212], ["O", 0.3302, 0.1814, 0.5944], ["Ba", 0.4186, 0.9463, 0.7443], ["O", 0.349, 0.7388, 0.7128], ["O", 0.7221, 0.5189, 0.9017], ["O", 0.6341, 0.1917, 0.7227], ["Ba", 0.7518, 0.2536, 0.8132], ["O", 0.1608, 0.7915, 0.7683], ["Ba", 0.4736, 0.3049, 0.6815], ["O", 0.2464, 0.0775, 0.658], ["O", 0.0915, 0.732, 0.9181], ["Ba", 0.5947, 0.6263, 0.9311], ["O", 0.3171, 0.4402, 0.7351], ["O", 0.4924, 0.4399, 0.9642], ["Ba", 0.5787, 0.8354, 0.6175], ["O", 0.0226, 0.3815, 0.7898], ["Ba", 0.8866, 0.5133, 0.6812], ["Ba", 0.0257, 0.681, 0.8131], ["Ba", 0.3318, 0.4143, 0.6167], ["O", 0.6912, 0.3215, 0.5907], ["O", 0.3063, 0.6447, 0.5937], ["Ba", 0.7804, 0.3821, 0.9398], ["O", 0.2996, 0.6294, 0.9668], ["O", 0.8927, 0.4454, 0.7391], ["O", 0.0252, 0.9812, 0.962], ["O", 0.0163, 0.5344, 0.5935], ["Ba", 0.9525, 0.4781, 0.8768], ["O", 0.3509, 0.8509, 0.627], ["O", 0.7042, 0.9307, 0.7404], ["O", 0.4341, 0.9855, 0.8964], ["O", 0.6921, 0.7967, 0.8133], ["Ba", 0.4498, 0.7394, 0.8349], ["O", 0.9739, 0.0164, 0.6607], ["Ta", 0.1597, 0.4727, 0.9438], ["O", 0.7998, 0.187, 0.9645], ["Ba", 0.1881, 0.9542, 0.8813], ["Ba", 0.3055, 0.198, 0.9447], ["O", 0.6913, 0.7039, 0.7644], ["O", 0.6806, 0.388, 0.6496], ["Ta", 0.1312, 0.4106, 0.8206], ["Ba", 0.799, 0.0848, 0.6847], ["Ta", 0.609, 0.0484, 0.8815], ["O", 0.0867, 0.2579, 0.5935], ["O", 0.1402, 0.8251, 0.5915], ["Ba", 0.5759, 0.5232, 0.8041], ["Ba", 0.9757, 0.8193, 0.7468], ["O", 0.3918, 0.4648, 0.6652], ["Ta", 0.0174, 0.8065, 0.9421], ["O", 0.5068, 0.5528, 0.8586], ["O", 0.0259, 0.8336, 0.6939], ["Ta", 0.1842, 0.7043, 0.6109], ["Ba", 0.406, 0.8399, 0.9389], ["O", 0.552, 0.5523, 0.5916], ["O", 0.6515, 0.8414, 0.9596], ["O", 0.1828, 0.2778, 0.8304], ["Ba", 0.971, 0.0336, 0.8189], ["O", 0.1892, 0.8675, 0.9639], ["O", 0.3113, 0.5286, 0.8034], ["Ba", 0.5418, 0.6486, 0.7201], ["O", 0.6155, 0.3295, 0.7733], ["O", 0.6683, 0.029, 0.5803], ["Ba", 0.8703, 0.0581, 0.9334], ["O", 0.7687, 0.4958, 0.8342], ["O", 0.0917, 0.6474, 0.6433], ["Ba", 0.2726, 0.2105, 0.7507], ["O", 0.9684, 0.8855, 0.9138], ["O", 0.0369, 0.0472, 0.7707], ["O", 0.482, 0.8064, 0.7791], ["O", 0.8571, 0.6665, 0.9607], ["O", 0.1676, 0.576, 0.8418], ["Ba", 0.776, 0.7216, 0.8671], ["O", 0.3099, 0.5655, 0.9192], ["O", 0.0223, 0.8525, 0.8431]]}, "structure_after_r2scan": {"lattice_angstrom": [[9.567, 5.524, 0.0], [-9.567, 5.524, 0.0], [0.0, 0.0, 50.541]], "sites_fractional": [["Ga", 0.9974, 0.5045, 0.557], ["Ga", 0.1711, 0.835, 0.5537], ["Ga", 0.9869, 0.9854, 0.5519], ["Ga", 0.1474, 0.3146, 0.5585], ["Ga", 0.3279, 0.6556, 0.5559], ["Ga", 0.3368, 0.1704, 0.5581], ["Ga", 0.5068, 0.506, 0.5566], ["Ga", 0.682, 0.8474, 0.5554], ["Ga", 0.5184, 0.9981, 0.5535], ["Ga", 0.6671, 0.3345, 0.5563], ["Ga", 0.8358, 0.6908, 0.5525], ["Ga", 0.816, 0.1539, 0.5532], ["N", 0.1675, 0.6652, 0.5426], ["N", 0.3444, 0.0022, 0.5448], ["N", 0.1615, 0.1568, 0.5437], ["N", 0.3245, 0.4863, 0.545], ["N", 0.4966, 0.821, 0.5429], ["N", 0.5012, 0.3362, 0.5434], ["N", 0.6636, 0.6727, 0.5409], ["N", 0.8371, 0.0059, 0.5391], ["N", 0.6645, 0.1725, 0.5401], ["N", 0.8329, 0.5122, 0.5445], ["N", 0.0107, 0.8353, 0.5394], ["N", 0.9885, 0.3304, 0.5445], ["Ga", 0.1669, 0.6662, 0.504], ["Ga", 0.3355, 0.0016, 0.5048], ["Ga", 0.1668, 0.1661, 0.5047], ["Ga", 0.3321, 0.4973, 0.5053], ["Ga", 0.4992, 0.8306, 0.504], ["Ga", 0.5003, 0.3338, 0.5048], ["Ga", 0.6652, 0.6669, 0.5032], ["Ga", 0.8334, 0.0005, 0.5018], ["Ga", 0.6665, 0.1681, 0.5026], ["Ga", 0.8333, 0.5014, 0.5048], ["Ga", 0.0014, 0.8334, 0.502], ["Ga", 0.9989, 0.3332, 0.5049], ["N", 0.0, 0.5, 0.4911], ["N", 0.1667, 0.8333, 0.4911], ["N", 0.0, 0.0, 0.4911], ["N", 0.1667, 0.3333, 0.4911], ["N", 0.3333, 0.6667, 0.4911], ["N", 0.3333, 0.1667, 0.4911], ["N", 0.5, 0.5, 0.4911], ["N", 0.6667, 0.8333, 0.4911], ["N", 0.5, 0.0, 0.4911], ["N", 0.6667, 0.3333, 0.4911], ["N", 0.8333, 0.6667, 0.4911], ["N", 0.8333, 0.1667, 0.4911], ["Ga", 0.0, 0.5, 0.4524], ["Ga", 0.1667, 0.8333, 0.4524], ["Ga", 0.0, 0.0, 0.4524], ["Ga", 0.1667, 0.3333, 0.4524], ["Ga", 0.3333, 0.6667, 0.4524], ["Ga", 0.3333, 0.1667, 0.4524], ["Ga", 0.5, 0.5, 0.4524], ["Ga", 0.6667, 0.8333, 0.4524], ["Ga", 0.5, 0.0, 0.4524], ["Ga", 0.6667, 0.3333, 0.4524], ["Ga", 0.8333, 0.6667, 0.4524], ["Ga", 0.8333, 0.1667, 0.4524], ["N", 0.1667, 0.6667, 0.4397], ["N", 0.3333, 1.0, 0.4397], ["N", 0.1667, 0.1667, 0.4397], ["N", 0.3333, 0.5, 0.4397], ["N", 0.5, 0.8333, 0.4397], ["N", 0.5, 0.3333, 0.4397], ["N", 0.6667, 0.6667, 0.4397], ["N", 0.8333, 1.0, 0.4397], ["N", 0.6667, 0.1667, 0.4397], ["N", 0.8333, 0.5, 0.4397], ["N", 0.0, 0.8333, 0.4397], ["N", 1.0, 0.3333, 0.4397], ["Ga", 0.1667, 0.6667, 0.401], ["Ga", 0.3333, 1.0, 0.401], ["Ga", 0.1667, 0.1667, 0.401], ["Ga", 0.3333, 0.5, 0.401], ["Ga", 0.5, 0.8333, 0.401], ["Ga", 0.5, 0.3333, 0.401], ["Ga", 0.6667, 0.6667, 0.401], ["Ga", 0.8333, 1.0, 0.401], ["Ga", 0.6667, 0.1667, 0.401], ["Ga", 0.8333, 0.5, 0.401], ["Ga", 0.0, 0.8333, 0.401], ["Ga", 1.0, 0.3333, 0.401], ["N", 0.0, 0.5, 0.3883], ["N", 0.1667, 0.8333, 0.3883], ["N", 0.0, 0.0, 0.3883], ["N", 0.1667, 0.3333, 0.3883], ["N", 0.3333, 0.6667, 0.3883], ["N", 0.3333, 0.1667, 0.3883], ["N", 0.5, 0.5, 0.3883], ["N", 0.6667, 0.8333, 0.3883], ["N", 0.5, 0.0, 0.3883], ["N", 0.6667, 0.3333, 0.3883], ["N", 0.8333, 0.6667, 0.3883], ["N", 0.8333, 0.1667, 0.3883], ["Ga", 0.0, 0.5, 0.3496], ["Ga", 0.1667, 0.8333, 0.3496], ["Ga", 0.0, 0.0, 0.3496], ["Ga", 0.1667, 0.3333, 0.3496], ["Ga", 0.3333, 0.6667, 0.3496], ["Ga", 0.3333, 0.1667, 0.3496], ["Ga", 0.5, 0.5, 0.3496], ["Ga", 0.6667, 0.8333, 0.3496], ["Ga", 0.5, 0.0, 0.3496], ["Ga", 0.6667, 0.3333, 0.3496], ["Ga", 0.8333, 0.6667, 0.3496], ["Ga", 0.8333, 0.1667, 0.3496], ["N", 0.1667, 0.6667, 0.3369], ["N", 0.3333, 1.0, 0.3369], ["N", 0.1667, 0.1667, 0.3369], ["N", 0.3333, 0.5, 0.3369], ["N", 0.5, 0.8333, 0.3369], ["N", 0.5, 0.3333, 0.3369], ["N", 0.6667, 0.6667, 0.3369], ["N", 0.8333, 1.0, 0.3369], ["N", 0.6667, 0.1667, 0.3369], ["N", 0.8333, 0.5, 0.3369], ["N", 0.0, 0.8333, 0.3369], ["N", 1.0, 0.3333, 0.3369], ["H", 0.3333, 1.0, 0.3167], ["H", 0.1667, 0.1667, 0.3167], ["H", 0.3333, 0.5, 0.3167], ["H", 0.5, 0.8333, 0.3167], ["H", 0.6667, 0.6667, 0.3167], ["H", 0.6667, 0.1667, 0.3167], ["H", 0.8333, 0.5, 0.3167], ["H", 0.0, 0.8333, 0.3167], ["H", 1.0, 0.3333, 0.3167], ["Ga", 0.0027, 0.5006, 0.9992], ["Ga", 0.1657, 0.8351, 0.0007], ["Ga", 0.0044, 0.9991, 0.9984], ["Ga", 0.171, 0.3349, 0.0001], ["Ga", 0.3316, 0.6658, 0.001], ["Ga", 0.3512, 0.1656, 0.0044], ["Ga", 0.5003, 0.4968, 0.9985], ["Ga", 0.668, 0.8413, 0.9958], ["Ga", 0.5023, 0.0165, 0.002], ["Ga", 0.6491, 0.3134, 0.002], ["Ga", 0.8313, 0.6659, 0.9985], ["Ga", 0.8332, 0.1729, 0.9988], ["N", 0.164, 0.6681, 0.0131], ["N", 0.3287, 0.9925, 0.0156], ["N", 0.1758, 0.1671, 0.0109], ["N", 0.3366, 0.5003, 0.0129], ["N", 0.5001, 0.8408, 0.0108], ["N", 0.5025, 0.3391, 0.0157], ["N", 0.6665, 0.6705, 0.0105], ["N", 0.8389, 0.0049, 0.0108], ["N", 0.6712, 0.1657, 0.0158], ["N", 0.8263, 0.4923, 0.0096], ["N", 0.9964, 0.8301, 0.0126], ["N", 0.005, 0.3358, 0.0125], ["Ga", 0.1663, 0.667, 0.0513], ["Ga", 0.3325, 0.998, 0.0531], ["Ga", 0.167, 0.1666, 0.0508], ["Ga", 0.3341, 0.4996, 0.0512], ["Ga", 0.5009, 0.8348, 0.0504], ["Ga", 0.5009, 0.3355, 0.053], ["Ga", 0.6666, 0.6677, 0.0499], ["Ga", 0.8336, 0.0005, 0.0499], ["Ga", 0.6678, 0.1665, 0.053], ["Ga", 0.8325, 0.4992, 0.0503], ["Ga", 0.9993, 0.833, 0.051], ["Ga", 0.0002, 0.3334, 0.0509], ["N", 0.0, 0.5, 0.0641], ["N", 0.1667, 0.8333, 0.0641], ["N", 0.0, 0.0, 0.0641], ["N", 0.1667, 0.3333, 0.0641], ["N", 0.3333, 0.6667, 0.0641], ["N", 0.3333, 0.1667, 0.0641], ["N", 0.5, 0.5, 0.0641], ["N", 0.6667, 0.8333, 0.0641], ["N", 0.5, 0.0, 0.0641], ["N", 0.6667, 0.3333, 0.0641], ["N", 0.8333, 0.6667, 0.0641], ["N", 0.8333, 0.1667, 0.0641], ["Ga", 0.0, 0.5, 0.1028], ["Ga", 0.1667, 0.8333, 0.1028], ["Ga", 0.0, 0.0, 0.1028], ["Ga", 0.1667, 0.3333, 0.1028], ["Ga", 0.3333, 0.6667, 0.1028], ["Ga", 0.3333, 0.1667, 0.1028], ["Ga", 0.5, 0.5, 0.1028], ["Ga", 0.6667, 0.8333, 0.1028], ["Ga", 0.5, 0.0, 0.1028], ["Ga", 0.6667, 0.3333, 0.1028], ["Ga", 0.8333, 0.6667, 0.1028], ["Ga", 0.8333, 0.1667, 0.1028], ["N", 0.1667, 0.6667, 0.1154], ["N", 0.3333, 1.0, 0.1154], ["N", 0.1667, 0.1667, 0.1154], ["N", 0.3333, 0.5, 0.1154], ["N", 0.5, 0.8333, 0.1154], ["N", 0.5, 0.3333, 0.1154], ["N", 0.6667, 0.6667, 0.1154], ["N", 0.8333, 1.0, 0.1154], ["N", 0.6667, 0.1667, 0.1154], ["N", 0.8333, 0.5, 0.1154], ["N", 0.0, 0.8333, 0.1154], ["N", 1.0, 0.3333, 0.1154], ["Ga", 0.1667, 0.6667, 0.1542], ["Ga", 0.3333, 1.0, 0.1542], ["Ga", 0.1667, 0.1667, 0.1542], ["Ga", 0.3333, 0.5, 0.1542], ["Ga", 0.5, 0.8333, 0.1542], ["Ga", 0.5, 0.3333, 0.1542], ["Ga", 0.6667, 0.6667, 0.1542], ["Ga", 0.8333, 1.0, 0.1542], ["Ga", 0.6667, 0.1667, 0.1542], ["Ga", 0.8333, 0.5, 0.1542], ["Ga", 0.0, 0.8333, 0.1542], ["Ga", 1.0, 0.3333, 0.1542], ["N", 0.0, 0.5, 0.1668], ["N", 0.1667, 0.8333, 0.1668], ["N", 0.0, 0.0, 0.1668], ["N", 0.1667, 0.3333, 0.1668], ["N", 0.3333, 0.6667, 0.1668], ["N", 0.3333, 0.1667, 0.1668], ["N", 0.5, 0.5, 0.1668], ["N", 0.6667, 0.8333, 0.1668], ["N", 0.5, 0.0, 0.1668], ["N", 0.6667, 0.3333, 0.1668], ["N", 0.8333, 0.6667, 0.1668], ["N", 0.8333, 0.1667, 0.1668], ["Ga", 0.0, 0.5, 0.2055], ["Ga", 0.1667, 0.8333, 0.2055], ["Ga", 0.0, 0.0, 0.2055], ["Ga", 0.1667, 0.3333, 0.2055], ["Ga", 0.3333, 0.6667, 0.2055], ["Ga", 0.3333, 0.1667, 0.2055], ["Ga", 0.5, 0.5, 0.2055], ["Ga", 0.6667, 0.8333, 0.2055], ["Ga", 0.5, 0.0, 0.2055], ["Ga", 0.6667, 0.3333, 0.2055], ["Ga", 0.8333, 0.6667, 0.2055], ["Ga", 0.8333, 0.1667, 0.2055], ["N", 0.1667, 0.6667, 0.2182], ["N", 0.3333, 1.0, 0.2182], ["N", 0.1667, 0.1667, 0.2182], ["N", 0.3333, 0.5, 0.2182], ["N", 0.5, 0.8333, 0.2182], ["N", 0.5, 0.3333, 0.2182], ["N", 0.6667, 0.6667, 0.2182], ["N", 0.8333, 1.0, 0.2182], ["N", 0.6667, 0.1667, 0.2182], ["N", 0.8333, 0.5, 0.2182], ["N", 0.0, 0.8333, 0.2182], ["N", 1.0, 0.3333, 0.2182], ["H", 0.3333, 1.0, 0.2384], ["H", 0.1667, 0.1667, 0.2384], ["H", 0.3333, 0.5, 0.2384], ["H", 0.5, 0.8333, 0.2384], ["H", 0.6667, 0.6667, 0.2384], ["H", 0.6667, 0.1667, 0.2384], ["H", 0.8333, 0.5, 0.2384], ["H", 0.0, 0.8333, 0.2384], ["H", 1.0, 0.3333, 0.2384], ["Ta", 0.7123, 0.4039, 0.7414], ["O", 0.0736, 0.1539, 0.7067], ["O", 0.1643, 0.3314, 0.9623], ["Ba", 0.2555, 0.4092, 0.8779], ["Ba", 0.274, 0.8555, 0.6759], ["Ba", 0.766, 0.5494, 0.6128], ["Ta", 0.1117, 0.0393, 0.6837], ["O", 0.8539, 0.8445, 0.5788], ["O", 0.496, 0.1633, 0.9774], ["O", 0.586, 0.0666, 0.8444], ["O", 0.7825, 0.0779, 0.7881], ["O", 0.9532, 0.3405, 0.668], ["O", 0.3097, 0.2346, 0.8973], ["O", 0.2639, 0.0592, 0.7092], ["O", 0.967, 0.3275, 0.8423], ["O", 0.0264, 0.5176, 0.9626], ["Ba", 0.5073, 0.1496, 0.6248], ["Ba", 0.9317, 0.1982, 0.749], ["Ta", 0.6672, 0.888, 0.7761], ["O", 0.0215, 0.3743, 0.9173], ["O", 0.672, 0.9465, 0.8915], ["Ba", 0.2019, 0.4601, 0.6899], ["O", 0.697, 0.525, 0.7176], ["Ba", 0.2316, 0.6032, 0.7589], ["O", 0.7144, 0.2469, 0.8933], ["Ba", 0.5635, 0.3711, 0.8716], ["Ba", 0.0868, 0.0259, 0.614], ["O", 0.6675, 0.0523, 0.6432], ["Ba", 0.8917, 0.2793, 0.6199], ["O", 0.3342, 0.182, 0.5938], ["Ba", 0.4031, 0.9531, 0.7428], ["O", 0.3411, 0.743, 0.711], ["O", 0.7214, 0.5397, 0.9033], ["O", 0.5575, 0.2312, 0.7336], ["Ba", 0.7614, 0.2787, 0.8128], ["O", 0.1448, 0.7857, 0.7652], ["Ba", 0.4759, 0.3358, 0.6852], ["O", 0.2571, 0.1109, 0.6568], ["O", 0.1025, 0.7648, 0.9179], ["Ba", 0.5846, 0.6419, 0.9313], ["O", 0.331, 0.4537, 0.7315], ["O", 0.4983, 0.4494, 0.9639], ["Ba", 0.5717, 0.8332, 0.6205], ["O", 0.0294, 0.4004, 0.7885], ["Ba", 0.8898, 0.522, 0.6805], ["Ba", 0.0113, 0.6907, 0.8112], ["Ba", 0.3373, 0.4118, 0.6177], ["O", 0.6923, 0.3169, 0.5914], ["O", 0.3093, 0.648, 0.5935], ["Ba", 0.7799, 0.3983, 0.9392], ["O", 0.3072, 0.6346, 0.9658], ["O", 0.8755, 0.4071, 0.731], ["O", 0.0238, 0.9924, 0.9621], ["O", 0.017, 0.5351, 0.5931], ["Ba", 0.9537, 0.4948, 0.8756], ["O", 0.3492, 0.8565, 0.6262], ["O", 0.6926, 0.9587, 0.7389], ["O", 0.4276, 0.9948, 0.8938], ["O", 0.6894, 0.8245, 0.8121], ["Ba", 0.45, 0.7657, 0.834], ["O", 0.9742, 0.0251, 0.6578], ["Ta", 0.1547, 0.4768, 0.9437], ["O", 0.8024, 0.2046, 0.9652], ["Ba", 0.1808, 0.9728, 0.8805], ["Ba", 0.3105, 0.2118, 0.9444], ["O", 0.6907, 0.7361, 0.7628], ["O", 0.6693, 0.3963, 0.6514], ["Ta", 0.1366, 0.4323, 0.8194], ["Ba", 0.8138, 0.0968, 0.6832], ["Ta", 0.6073, 0.0651, 0.8805], ["O", 0.0937, 0.2607, 0.5931], ["O", 0.1405, 0.826, 0.5907], ["Ba", 0.5802, 0.5556, 0.8048], ["Ba", 0.9709, 0.8357, 0.7435], ["O", 0.409, 0.504, 0.6644], ["Ta", 0.0118, 0.8239, 0.9423], ["O", 0.5091, 0.5735, 0.858], ["O", 0.025, 0.8434, 0.6895], ["Ta", 0.1848, 0.7063, 0.6103], ["Ba", 0.3636, 0.8387, 0.9356], ["O", 0.5537, 0.5488, 0.5916], ["O", 0.6627, 0.8537, 0.9602], ["O", 0.1892, 0.2994, 0.829], ["Ba", 0.9744, 0.0549, 0.817], ["O", 0.1831, 0.8776, 0.9647], ["O", 0.3184, 0.5502, 0.8028], ["Ba", 0.5504, 0.68, 0.7178], ["O", 0.7071, 0.4395, 0.7776], ["O", 0.6716, 0.0064, 0.5788], ["Ba", 0.8647, 0.0713, 0.933], ["O", 0.7797, 0.5118, 0.8387], ["O", 0.0935, 0.653, 0.6427], ["Ba", 0.2773, 0.2205, 0.7478], ["O", 0.9559, 0.8959, 0.9138], ["O", 0.0446, 0.0619, 0.7687], ["O", 0.4794, 0.8353, 0.7794], ["O", 0.8577, 0.6769, 0.9608], ["O", 0.167, 0.5972, 0.8399], ["Ba", 0.7771, 0.7425, 0.8682], ["O", 0.2953, 0.5761, 0.9175], ["O", 0.0175, 0.8685, 0.8424]]}, "definitions": "The barrier for holes is the channel's valence edge less the insulator's, and that for electrons is the insulator's conduction edge less the channel's. By our own rule, the glass's valence edge passes over one filled level for every 20 anions, which in oxides usually puts it 0.2 to 0.7 eV under the highest, and with nitrogen can put it further. Its conduction edge passes over up to as many empty levels that are spread over fewer than ten atoms.", "run_times": ["r²SCAN and HSE06 on the channel's crystal (4 atoms): 11 s on 16 vCPUs (Intel Xeon).", "melt, quench and vibrations of the glass with PET-MAD, 6 runs (92 atoms): 702 to 2,496 s each on 4 vCPUs (AMD EPYC, Intel Xeon).", "r²SCAN relaxation of the glass in the DFT code, 6 runs (92 atoms): 382 to 1,704 s each on 16 vCPUs (Intel Xeon).", "levels of the glass in the DFT code, once with HSE06 and twice with dielectric-dependent PBE0, 6 runs (92 atoms): 445 to 846 s each on 16 vCPUs (Intel Xeon).", "melt and quench of the insulator on the channel with PET-MAD, 10 runs (269 atoms): 877 to 1,383 s each on 16 vCPUs (AMD EPYC, Intel Xeon).", "r²SCAN relaxation of the stack in the DFT code, 10 runs (359 atoms): 505 to 1,134 s each on 16 vCPUs (Intel Xeon)."]}